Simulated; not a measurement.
{"conductor": "Ir (fcc)", "space_group": "Fm-3m (225)", "shape": "a free-standing (100) film", "atoms_in_the_bare_cut's_repeat": "Ir6", "cover_on_the_upper_face": "Cl", "nominal_thickness_nm_at_r²SCAN's_lattice": 1.16, "series": ["The (100) films of Ir (fcc), with Cl on the upper face", "Covers on the 1.16 nm (100) film of Ir (fcc)"], "about": "The ballistic conductance counts the channels that are open along the current, with the atoms at rest. It's the most that this perfect periodic structure could pass, with ideal contacts, and isn't a resistivity: a real line conducts far less once it's longer than a mean free path, and roughness can scatter its surface's states most.", "method": "Plane-wave PAW DFT in VASP, in r²SCAN, PBEsol, RPBE and PBEsol+SOC, at 450 eV, with the datasets Cl and Ir, about 13 Å of vacuum and no dipole correction. The structure is r²SCAN's, and in PBEsol and RPBE it's scaled evenly to that method's own bulk volume, without being relaxed again. PBEsol+SOC adds spin–orbit coupling to PBEsol's converged potential, without further self-consistency. The self-consistent run, which gives the work function, has a Gaussian smearing of 0.06 eV, and k-points that span 60 Å or more. In its fixed potential we took the bands and their slopes at 156 k-points in r²SCAN. Our own script then continued each level linearly across its cell of that mesh, found the chemical potential at 300 K, and averaged the number of open channels over the electrons' energies. The bulk's values are calculated likewise, along the same direction. The nominal thickness is that of a layer that holds the conductor's atoms at the bulk's mean volume for an atom. The adsorption energy is over the bare film and half of a molecule of Cl2, at 0 K and with no zero-point energy, so a negative one binds. 1 fΩ m² is 10⁻¹⁵ Ω m², and one quantum is 77.5 µS.", "structure_found_by": "It's a flat cut through the crystal. It keeps r²SCAN's bulk lattice along its plane, in the shortest repeat. PBEsol relaxed all its atoms, both as cut and from a shaken start with no symmetry. The shaken one ended no lower, to within 4 meV, so r²SCAN then relaxed the other. Longer repeats and other packings weren't searched, so it needn't be the lowest form, and a real film might reconstruct or break up. One Cl atom in each 2 of those repeats was then set on the upper face at 6 places in turn, and the whole film was shaken and relaxed in PBEsol. Those ended up to 0.35 eV apart, and r²SCAN relaxed the lowest, in any symmetry that it nearly had and that cost it no energy. Other coverages, other orders and starts beneath the face weren't tried. The cover has one atom in every 2 repeats of the bare film, or 6.7 per nm². It's perfectly ordered, so it changes the bands but scatters nothing. Its atoms lie 3.9 Å apart, in rows that are 3.9 Å apart and run at 45° to [011] and 0° to [001]. r²SCAN's relaxation has 0.1 eV of smearing, and k-points that span 40 Å or more. With those it also tried a start with parallel moments and one with mixed signs. No moment of 0.1 μB stayed that lowers the cell by 3 meV, so the final runs start with no spin.", "tests": "Our sums gave free electrons' exact conductance within 1% in one, two and three dimensions, but they can miscount at a node or a small gap, usually upwards, unless the mesh there is very fine. Several metals' bulk conductances are within about 1% of those that a second code, our DFT code, gave by another method, and CoSi's and CuAl2's within 3%. A finer mesh moved most tested bulks' by at most about 1%. In seven films, of Cu, Ru, Mo, NiAl, MoP, CoSi and NbAs, a cutoff of 600 eV, 5 Å more vacuum, denser k-points or a finer mesh for the bands moved r²SCAN's conductance by at most 1.1%, its excess energy by 0.4% and its work function by 0.03 eV (0.7%). ", "lab_check": "The conductance hasn't been checked against measurements. The work functions missed our check, on 24 clean faces of ten elements, in films of 1.5 nm or more, against Derry, Kern and Worth's recommended values (as arXiv:1902.07811 quotes them). On average r²SCAN's were 0.28 eV (5.9%) off, PBEsol's 0.20 eV (4.2%) and RPBE's 0.41 eV (8.7%), mostly too low, where our mark was 5%. Their changes between faces were 38 to 43% off, against a mark of 35%, though about 89% had the right sign.", "results": {"r²SCAN": {"ballistic_conductance_along": {"[011]": {"in_quanta_of_2e2_over_h_per_nm_of_width": 17.1, "per_area_of_the_cross_section_per_fOhm_m2": 1.15, "the_bulk's_per_fOhm_m2": 2.01, "over_the_bulk's": 0.571, "over_the_bare_film's": 0.676, "quanta_with_the_chemical_potential_shifted_by_eV": {"-0.2": 19.9, "-0.1": 18.1, "+0.1": 17.2, "+0.2": 17.0}, "conductivity_over_the_bulk's_if_all_states_had_one_lifetime": 0.396}, "[001]": {"in_quanta_of_2e2_over_h_per_nm_of_width": 18.8, "per_area_of_the_cross_section_per_fOhm_m2": 1.26, "the_bulk's_per_fOhm_m2": 2.02, "over_the_bulk's": 0.623, "over_the_bare_film's": 0.727, "quanta_with_the_chemical_potential_shifted_by_eV": {"-0.2": 21.5, "-0.1": 19.9, "+0.1": 19.1, "+0.2": 18.5}, "conductivity_over_the_bulk's_if_all_states_had_one_lifetime": 0.401}}, "density_of_states_at_the_chemical_potential_per_eV_and_atom_of_the_conductor": 0.863, "the_bulk's_density_of_states": 0.876, "mean_of_the_two_faces'_work_functions_eV": 5.57, "adsorption_energy_eV_per_atom": -2.09}, "PBEsol": {"lengths_scaled_by": 0.9951, "ballistic_conductance_along": {"[011]": {"in_quanta_of_2e2_over_h_per_nm_of_width": 17.3, "per_area_of_the_cross_section_per_fOhm_m2": 1.17, "the_bulk's_per_fOhm_m2": 2.04, "over_the_bulk's": 0.571, "over_the_bare_film's": 0.672, "quanta_with_the_chemical_potential_shifted_by_eV": {"-0.2": 20.1, "-0.1": 18.4, "+0.1": 17.8, "+0.2": 17.8}, "conductivity_over_the_bulk's_if_all_states_had_one_lifetime": 0.391}, "[001]": {"in_quanta_of_2e2_over_h_per_nm_of_width": 19.0, "per_area_of_the_cross_section_per_fOhm_m2": 1.28, "the_bulk's_per_fOhm_m2": 2.06, "over_the_bulk's": 0.621, "over_the_bare_film's": 0.724, "quanta_with_the_chemical_potential_shifted_by_eV": {"-0.2": 21.7, "-0.1": 20.2, "+0.1": 19.4, "+0.2": 19.1}, "conductivity_over_the_bulk's_if_all_states_had_one_lifetime": 0.396}}, "density_of_states_at_the_chemical_potential_per_eV_and_atom_of_the_conductor": 0.88, "the_bulk's_density_of_states": 0.895, "mean_of_the_two_faces'_work_functions_eV": 5.51, "adsorption_energy_eV_per_atom": -2.06}, "RPBE": {"lengths_scaled_by": 1.0091, "ballistic_conductance_along": {"[011]": {"in_quanta_of_2e2_over_h_per_nm_of_width": 17.2, "per_area_of_the_cross_section_per_fOhm_m2": 1.14, "the_bulk's_per_fOhm_m2": 1.99, "over_the_bulk's": 0.574, "over_the_bare_film's": 0.681, "quanta_with_the_chemical_potential_shifted_by_eV": {"-0.2": 20.1, "-0.1": 18.4, "+0.1": 17.4, "+0.2": 17.3}, "conductivity_over_the_bulk's_if_all_states_had_one_lifetime": 0.394}, "[001]": {"in_quanta_of_2e2_over_h_per_nm_of_width": 18.9, "per_area_of_the_cross_section_per_fOhm_m2": 1.25, "the_bulk's_per_fOhm_m2": 2.01, "over_the_bulk's": 0.624, "over_the_bare_film's": 0.732, "quanta_with_the_chemical_potential_shifted_by_eV": {"-0.2": 21.5, "-0.1": 20.2, "+0.1": 19.1, "+0.2": 18.8}, "conductivity_over_the_bulk's_if_all_states_had_one_lifetime": 0.399}}, "density_of_states_at_the_chemical_potential_per_eV_and_atom_of_the_conductor": 0.952, "the_bulk's_density_of_states": 0.967, "mean_of_the_two_faces'_work_functions_eV": 5.36, "adsorption_energy_eV_per_atom": -1.57}, "PBEsol+SOC": {"lengths_scaled_by": 0.9951, "ballistic_conductance_along": {"[011]": {"in_quanta_of_2e2_over_h_per_nm_of_width": 16.2, "per_area_of_the_cross_section_per_fOhm_m2": 1.09, "the_bulk's_per_fOhm_m2": 1.94, "over_the_bulk's": 0.564, "over_the_bare_film's": 0.75, "quanta_with_the_chemical_potential_shifted_by_eV": {"-0.2": 17.9, "-0.1": 16.8, "+0.1": 16.7, "+0.2": 16.7}, "conductivity_over_the_bulk's_if_all_states_had_one_lifetime": 0.368}, "[001]": {"in_quanta_of_2e2_over_h_per_nm_of_width": 17.6, "per_area_of_the_cross_section_per_fOhm_m2": 1.19, "the_bulk's_per_fOhm_m2": 1.95, "over_the_bulk's": 0.609, "over_the_bare_film's": 0.778, "quanta_with_the_chemical_potential_shifted_by_eV": {"-0.2": 18.7, "-0.1": 18.2, "+0.1": 17.6, "+0.2": 17.5}, "conductivity_over_the_bulk's_if_all_states_had_one_lifetime": 0.368}}, "density_of_states_at_the_chemical_potential_per_eV_and_atom_of_the_conductor": 0.932, "the_bulk's_density_of_states": 0.91}}, "agreement_on_the_conductance_per_area": {"[011]": {"range_across_methods_as_percent_of_their_mean": 6, "it_is": "below the bulk's in every method"}, "[001]": {"range_across_methods_as_percent_of_their_mean": 7, "it_is": "below the bulk's in every method"}}, "inside_the_film": {"about": "In r²SCAN. The shares of the conductance along [011] weigh each state by its projections on the atoms' spheres, which favour d orbitals.", "layers": 6, "spacings_of_the_top_layers_in_the_bulk_and_here_A": [[1.926, 1.859], [1.926, 1.928], [1.926, 1.94]], "the_cover": {"atoms_per_nm2": 6.7, "height_over_the_conductor's_highest_atom_A": 1.94, "bonds_within_1.25_times_its_shortest_A": {"Ir": [2.4, 2.4]}, "percent_of_the_conductance": 1.3}, "percent_of_the_conductance_by_layer_from_the_top": [["Ir2", 17.7], ["Ir2", 14.4], ["Ir2", 14.8], ["Ir2", 16.0], ["Ir2", 16.8], ["Ir2", 19.0]]}, "structure_in_r²SCAN": {"repeat_A": [[2.724, 2.724, 0.0], [-2.724, 2.724, 0.0]], "currents'_directions": {"[011]": [1.0, 0.0, 0.0], "[001]": [0.707, 0.707, 0.0]}, "atoms_A": [["Ir", 1.45, 1.345, 7.543], ["Ir", 0.084, -0.013, 9.361], ["Ir", 1.445, 1.345, 11.301], ["Ir", 0.084, -0.026, 13.241], ["Ir", 1.452, 1.345, 15.169], ["Ir", 0.084, -0.056, 17.028], ["Ir", 1.442, 4.069, 7.543], ["Ir", 0.084, 2.703, 9.361], ["Ir", 1.448, 4.069, 11.301], ["Ir", 0.084, 2.716, 13.241], ["Ir", 1.441, 4.069, 15.169], ["Ir", 0.084, 2.746, 17.028], ["Cl", 0.084, 1.345, 18.972]]}, "run_times": ["r²SCAN relaxation of a bulk crystal, in VASP, 2 runs (1 atoms): 13 to 29 s each on 16 vCPUs (AMD EPYC).", "r²SCAN bands of a bulk crystal, in VASP (1 atoms): 200 s on 16 vCPUs (AMD EPYC).", "PBEsol relaxation of a bulk crystal, in VASP, 2 runs (1 atoms): 6 to 26 s each on 16 vCPUs (AMD EPYC).", "PBEsol bands of a bulk crystal, in VASP (1 atoms): 95 s on 16 vCPUs (AMD EPYC).", "RPBE relaxation of a bulk crystal, in VASP, 2 runs (1 atoms): 7 to 15 s each on 16 vCPUs (AMD EPYC).", "RPBE bands of a bulk crystal, in VASP (1 atoms): 379 s on 16 vCPUs (AMD EPYC).", "PBEsol bands with spin–orbit coupling of a bulk crystal, in VASP (1 atoms): 740 s on 16 vCPUs (AMD EPYC).", "PBEsol relaxation of a film, in VASP, 9 runs (6 to 13 atoms): 70 to 2,133 s each on 16 vCPUs (AMD EPYC, Intel Xeon).", "r²SCAN relaxation of a film, in VASP, 2 runs (6 to 13 atoms): 175 to 1,014 s each on 16 vCPUs (AMD EPYC).", "r²SCAN single point of a film, in VASP, 5 runs (6 to 13 atoms): 56 to 2,343 s each on 16 vCPUs (AMD EPYC).", "r²SCAN bands of a film, in VASP, 2 runs (6 to 13 atoms): 543 to 1,355 s each on 16 vCPUs (AMD EPYC, Intel Xeon).", "r²SCAN single point of a bulk crystal, in VASP (1 atoms): 42 s on 16 vCPUs (Intel Xeon).", "PBEsol bands of a film, in VASP, 2 runs (6 to 13 atoms): 95 to 474 s each on 16 vCPUs (AMD EPYC, Intel Xeon).", "PBEsol single point of a bulk crystal, in VASP (1 atoms): 30 s on 16 vCPUs (Intel Xeon).", "RPBE bands of a film, in VASP, 2 runs (6 to 13 atoms): 103 to 956 s each on 16 vCPUs (AMD EPYC, Intel Xeon).", "RPBE single point of a bulk crystal, in VASP (1 atoms): 15 s on 16 vCPUs (AMD EPYC).", "PBEsol bands with spin–orbit coupling of a film, in VASP, 2 runs (6 to 13 atoms): 652 to 3,206 s each on 16 vCPUs (AMD EPYC, Intel Xeon).", "r²SCAN relaxation of a molecule, in VASP, 2 runs (2 atoms): 20 to 36 s each on 16 vCPUs (Intel Xeon).", "r²SCAN single point of a molecule, in VASP (2 atoms): 18 s on 16 vCPUs (AMD EPYC).", "PBEsol single point of a film, in VASP (6 atoms): 33 s on 16 vCPUs (AMD EPYC).", "PBEsol relaxation of a molecule, in VASP, 2 runs (2 atoms): 10 to 11 s each on 16 vCPUs (Intel Xeon).", "PBEsol single point of a molecule, in VASP (2 atoms): 6 s on 16 vCPUs (Intel Xeon).", "RPBE single point of a film, in VASP (6 atoms): 39 s on 16 vCPUs (AMD EPYC).", "RPBE relaxation of a molecule, in VASP, 2 runs (2 atoms): 8 to 14 s each on 16 vCPUs (AMD EPYC).", "RPBE single point of a molecule, in VASP (2 atoms): 9 s on 16 vCPUs (AMD EPYC)."]}